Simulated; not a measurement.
{"material": "amorphous Si₃₁Se₆₄Te₅", "family": "infrared chalcogenide glasses", "design": {"base": "Se", "second": "Te", "second_percent": 5, "third": "Si", "third_percent": 31, "fourth": null, "fourth_percent": 0}, "nominal_atomic_percent": {"Se": 64.0, "Si": 31.0, "Te": 5.0}, "method": "One cell of this glass, which learned potentials quenched from the melt and DFT then relaxed. One cell's values scatter about the glass's. The melts were cooled under a load, which was chosen to bring six trial glasses near their measured densities. So fast a quench leaves more disorder than a real glass has, and the composition may really crystallise or unmix. VASP then calculated the cells in r²SCAN+rVV10 at one k-point, without spin. A cell counts as relaxed if no force is over 0.15 eV/Å. A learned potential proposes how the ions follow a strain or a field, and directions in which it slides are pinned. That can leave one cell's modulus a fifth too high. The moduli are Voigt's averages, an upper bound. Neighbours are counted within 0.4 Å of the sum of their covalent radii but not across four-membered rings, and their means are over the atoms. The mean bond length averages each kind of bond's median. The formation energy is from the elements' crystals and molecules, whose runs had their own cutoff and k-meshes, with no correction. The electrons' responses are plain r²SCAN's. The spectrum is of independent electrons on a finer mesh, with the empty bands raised by HSE06's shift. Tauc's line is fitted where α is 100,000 to 400,000 per cm. The index is at 1550 nm, from that spectrum alone. The index leaves out the defects' absorption, below the Tauc gap or under 0.25 eV in r²SCAN. A nearly gapless cell's index can be a fifth from the others'.", "check_against_measurements": {"summary": "Against measurements on chalcogenide films and glasses, this method's mean error, and its root-mean-square error in a change, were: density 3% low and 4% (32 cases, and 1 with no value); Young's modulus 14% low and 20% (32 cases); index 7% high and 11% (18 cases); dielectric constant κ 4% high and 24% (8 cases, and 2 with no value); Tauc gap 22% low and 29% (27 cases). Over amorphous materials of all sorts, they were 1% high and 2% for 50 bond lengths, and 1% high and 13% for 53 coordination numbers. Between like materials the Tauc gap did no better than predicting no change. There were too few cases to judge dielectric constant κ. No formation energy or thermal conductivity was compared.", "properties": {"density": {"bar": "met", "least_change_taken_as_resolved": "10%"}, "Young's modulus": {"bar": "missed, with an error in a change of 20%, against a bar of 13% and 44% for predicting no change", "least_change_taken_as_resolved": "22%"}, "refractive index": {"bar": "missed, with an error in a change of 11%, against a bar of 3.5% and 22% for predicting no change", "least_change_taken_as_resolved": "13%"}, "mean bond length": {"bar": "missed, with an error in a change of 2.7% among films, against a bar of 2% and 22% for predicting no change", "least_change_taken_as_resolved": "4%"}, "mean coordination number": {"bar": "missed, with an error in a change of 13% (15% among films), against a bar of 10% and 69% for predicting no change", "least_change_taken_as_resolved": "17%"}}, "failed": {"Tauc gap, between like materials": "an error in a change of 29%, against a bar of 9% and 24% for predicting no change"}}, "atoms_in_the_cell": {"Se": 64, "Si": 31, "Te": 5}, "density_g_per_cm3": 3.416, "youngs_modulus_gpa": 10.398, "mean_coordination": 2.62, "mean_bond_length_angstrom": 2.312, "formation_energy_ev_per_atom": -0.366, "static_dielectric_constant": 6.254, "refractive_index": 2.156, "tauc_gap_ev": 2.225, "bulk_modulus_gpa": 7.363, "shear_modulus_gpa": 4.111, "electronic_dielectric_constant": 4.713, "hse06_gap_between_levels_at_gamma_ev": 2.198, "failures": [], "structure_from_the_learned_potential": {"cubic_cell_side_angstrom": 14.65, "positions_angstrom": {"Se": [[2.313, 12.186, 9.229], [13.86, 7.394, 11.075], [6.377, 0.83, 4.519], [6.644, 4.357, 6.228], [2.293, 11.72, 1.644], [5.534, 3.127, 9.792], [9.78, 4.582, 8.017], [9.943, 8.181, 13.407], [8.951, 11.963, 4.074], [12.281, 7.375, 3.777], [2.913, 12.79, 5.225], [12.396, 5.566, 10.626], [2.445, 8.959, 4.278], [6.804, 6.665, 8.59], [14.134, 5.694, 7.49], [4.548, 8.806, 0.877], [1.842, 2.692, 7.103], [6.057, 14.618, 11.926], [14.467, 14.241, 7.13], [13.203, 7.501, 14.618], [2.686, 13.582, 12.969], [0.184, 2.119, 13.925], [1.211, 8.897, 8.04], [6.478, 8.566, 11.851], [10.157, 8.114, 9.631], [5.666, 14.505, 8.266], [14.04, 13.417, 0.492], [14.133, 13.976, 11.184], [1.761, 5.914, 13.692], [14.277, 4.865, 1.97], [9.047, 7.559, 5.889], [3.264, 5.942, 1.943], [7.674, 11.497, 0.439], [5.747, 7.502, 4.325], [10.664, 5.133, 1.018], [3.218, 2.519, 3.425], [7.276, 6.169, 14.465], [4.731, 9.517, 8.601], [9.209, 0.55, 1.995], [14.455, 11.469, 4.445], [2.978, 7.657, 11.163], [8.693, 5.239, 11.393], [0.631, 10.341, 11.866], [12.988, 2.715, 5.335], [13.326, 3.816, 13.197], [5.517, 11.159, 3.541], [8.91, 8.138, 2.424], [13.237, 11.035, 9.129], [6.535, 4.151, 2.534], [3.658, 2.622, 13.214], [13.19, 2.316, 8.977], [5.441, 12.119, 14.489], [12.225, 1.923, 1.978], [0.596, 0.375, 3.508], [3.49, 5.909, 7.853], [11.71, 11.426, 12.547], [9.757, 4.617, 4.175], [2.772, 0.883, 10.069], [1.501, 5.588, 4.777], [1.269, 4.245, 10.489], [11.371, 0.386, 13.507], [5.69, 0.942, 1.068], [10.869, 11.86, 1.253], [11.761, 13.876, 4.572]], "Si": [[8.11, 7.125, 12.574], [11.991, 12.965, 14.232], [6.634, 8.693, 9.565], [3.077, 7.916, 8.907], [10.29, 13.403, 2.884], [8.899, 6.222, 9.341], [13.947, 4.43, 9.371], [14.318, 5.502, 14.445], [13.19, 0.852, 0.191], [0.787, 10.538, 9.57], [13.084, 0.972, 3.84], [1.997, 11.165, 3.848], [5.429, 2.207, 2.941], [7.253, 12.241, 2.566], [0.728, 13.449, 5.152], [3.395, 4.733, 3.87], [6.581, 1.096, 10.004], [12.523, 6.296, 1.783], [10.05, 6.88, 3.957], [1.562, 4.973, 6.943], [8.749, 5.293, 6.089], [3.884, 0.654, 12.069], [14.333, 1.893, 6.997], [3.99, 7.881, 2.872], [1.733, 13.671, 10.868], [4.436, 10.967, 1.521], [1.187, 6.271, 11.509], [13.561, 11.77, 11.266], [5.639, 5.229, 4.36], [9.307, 6.918, 0.563], [7.08, 14.558, 2.551]], "Te": [[8.618, 10.028, 8.711], [9.213, 13.255, 9.822], [9.061, 1.371, 9.932], [7.742, 13.229, 7.492], [5.736, 3.807, 12.236]]}}, "structure_relaxed_by_dft": {"cubic_cell_side_angstrom": 14.722, "positions_angstrom": {"Se": [[2.337, 12.208, 9.346], [13.965, 7.343, 11.108], [6.493, 0.955, 4.485], [6.671, 4.426, 6.237], [2.321, 11.839, 1.663], [5.546, 3.068, 9.801], [9.809, 4.584, 7.999], [9.945, 8.161, 13.457], [8.964, 12.115, 4.058], [12.241, 7.479, 3.663], [2.95, 12.946, 5.232], [12.481, 5.528, 10.689], [2.529, 9.13, 4.365], [6.813, 6.689, 8.579], [14.216, 5.675, 7.553], [4.605, 8.91, 0.946], [1.848, 2.693, 7.142], [6.041, 14.667, 11.99], [14.586, 14.331, 7.164], [13.226, 7.474, 14.586], [2.679, 13.643, 13.094], [0.221, 2.074, 13.995], [1.225, 8.911, 8.127], [6.526, 8.585, 11.871], [10.118, 8.126, 9.702], [5.706, 14.507, 8.293], [14.089, 13.461, 0.606], [14.212, 13.992, 11.307], [1.779, 5.905, 13.787], [14.323, 4.953, 1.997], [9.088, 7.584, 5.87], [3.26, 6.082, 2.002], [7.711, 11.636, 0.428], [5.735, 7.619, 4.434], [10.674, 5.122, 1.004], [3.3, 2.601, 3.426], [7.284, 6.099, 14.444], [4.721, 9.512, 8.66], [9.307, 0.595, 1.966], [14.565, 11.609, 4.461], [2.981, 7.643, 11.236], [8.71, 5.224, 11.379], [0.627, 10.33, 11.949], [13.024, 2.709, 5.397], [13.431, 3.77, 13.292], [5.568, 11.316, 3.547], [8.804, 8.058, 2.384], [13.32, 11.059, 9.216], [6.566, 4.317, 2.547], [3.656, 2.655, 13.227], [13.283, 2.294, 9.032], [5.458, 12.242, 14.568], [12.344, 1.987, 1.986], [0.622, 0.468, 3.545], [3.495, 5.889, 7.934], [11.806, 11.453, 12.672], [9.832, 4.618, 4.182], [2.74, 0.847, 10.172], [1.523, 5.631, 4.825], [1.293, 4.205, 10.559], [11.488, 0.373, 13.607], [5.807, 1.105, 1.029], [10.895, 11.921, 1.248], [11.833, 13.973, 4.544]], "Si": [[8.133, 7.103, 12.573], [12.075, 13.019, 14.343], [6.647, 8.699, 9.591], [3.085, 7.904, 8.978], [10.349, 13.502, 2.859], [8.903, 6.22, 9.333], [14.042, 4.41, 9.436], [14.393, 5.495, 14.516], [13.294, 0.844, 0.232], [0.804, 10.558, 9.657], [13.158, 1.008, 3.85], [2.036, 11.304, 3.869], [5.516, 2.33, 2.924], [7.279, 12.417, 2.536], [0.764, 13.594, 5.168], [3.433, 4.818, 3.903], [6.578, 1.033, 10.039], [12.528, 6.33, 1.716], [10.036, 6.886, 3.912], [1.575, 4.976, 6.983], [8.799, 5.315, 6.079], [3.882, 0.641, 12.161], [14.404, 1.904, 7.037], [4.013, 8.009, 2.944], [1.739, 13.696, 10.982], [4.469, 11.088, 1.538], [1.213, 6.223, 11.592], [13.642, 11.785, 11.362], [5.66, 5.346, 4.399], [9.286, 6.876, 0.516], [7.155, 0.011, 2.514]], "Te": [[8.621, 10.04, 8.699], [9.174, 13.213, 9.952], [9.078, 1.263, 10.014], [7.789, 13.179, 7.582], [5.78, 3.752, 12.251]]}}, "run_times": ["melt and quench on a learned NEP in LAMMPS, and an anneal on PET-MAD-S 1.6, 6 runs (100 atoms): 884 to 1,286 s each on 4 vCPUs (AMD EPYC, Intel Xeon).", "r²SCAN+rVV10 relaxation in VASP, 6 runs (100 atoms): 302 to 1,863 s each on 16 vCPUs (AMD EPYC, Intel Xeon).", "r²SCAN response to a field in VASP, 4 runs (100 atoms): 955 to 6,604 s each on 16 vCPUs (AMD EPYC, Intel Xeon).", "r²SCAN+rVV10 force constants in VASP, 4 runs (100 atoms): 503 to 4,908 s each on 16 vCPUs (AMD EPYC, Intel Xeon).", "r²SCAN+rVV10 elastic constants in VASP, 6 runs (100 atoms): 736 to 1,434 s each on 16 vCPUs (AMD EPYC, Intel Xeon).", "HSE06 levels in VASP, 4 runs (100 atoms): 136 to 361 s each on 16 vCPUs (AMD EPYC, Intel Xeon).", "r²SCAN optical spectrum in VASP, 4 runs (100 atoms): 470 to 943 s each on 16 vCPUs (AMD EPYC, Intel Xeon)."]}